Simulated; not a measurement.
{"formula": "Sc2CoSi2", "space_group": "C2/m", "property": "barrier to an atom's migration", "of": {"atom": "Sc", "mechanism": "interstitial", "path": "the easiest"}, "method": {"name": "r²SCAN in a supercell, on paths from nudged elastic bands in the learned potential PET-OMat", "program": "The DFT code, with UPET 0.3.1 and ASE 3.30 for the paths", "known_error": ""}, "notes": ["The barrier is the least energy, above the lowest form of one isolated interstitial, at which the hops that were found join into an endless path. The energy to make the interstitial, its binding to other defects, and zero-point motion are left out.", "The supercell has 60 atoms and repeats every 7.7 Å, with the crystal's lattice held. The interstitial is neutral, since the crystal is a metal.", "The potential's own figures, the hops' lengths and the size corrections come from structures that the learned potential PET-OMat relaxed and DFT didn't. The potential was trained on PBE.", "Each energy has its own size correction, for the strain between the defect and its periodic copies, which the potential finds in a cell of 300 atoms.", "PET-OMat takes no spins as input, and learned mostly from parallel ones.", "The search follows a limited number of forms and hops, and can miss a lower path.", "Fixed settings of the search for hops, unless a run says otherwise: BFGS relaxes the defect's forms to 0.015 eV/Å or for 150 steps, whichever comes first. Each hop is first relaxed halfway along, in up to 5 of the roomiest ways past the atoms in between. Only hops that may bear on a barrier, and a few more, get a band, by one of those ways. Another way gets one only if its middle lies below that band's top, so a lower way can be missed. A band starts with 5 to 9 images between its ends, and has springs of 1 eV/Å² and the improved tangent. FIRE moves it to 0.3 eV/Å or for 25 steps, and then, with its top image climbing and looser limits for the others, to 0.04 eV/Å or for 80 steps. A band that passes a resting place is split there. A top image that hasn't settled is then moved on its own, by BFGS. A hop is given up if its ends relax to other places, if over 0.12 eV/Å is left on its top image, or if an atom jumps over 2.2 Å between images. In a larger cell BFGS relaxes each form and saddle to 0.01 eV/Å or for 110 steps, with a saddle kept from moving along its unstable mode, or along its band if none is found. It counts as lost there if its fastest atom's distance to one of its 4 nearest neighbours changes by over 0.3 Å. Any band still running 120 minutes into the search is stopped, and so is any relaxation at 180 minutes.", "Fixed settings of the denser bands in PET-OMat: up to 12 hops that still have no saddle, and may decide the easiest path or the barrier that was asked for, get such bands from two starts, and keep the lower. Those have 7 to 35 images between their ends, whatever number the run has set, and springs of 5 eV/Å². FIRE moves them whole for up to 250 steps, and only then do their top images climb, by BFGS. They are given up 220 minutes into the search, and in this potential the search's other two limits on time are 180 minutes longer than usual.", "Fixed settings of DFT's correction of a hop: it takes up to 10 quasi-Newton steps, which start from the potential's force constants and move no atom over 0.2 Å. They end once the next is predicted to change the energy by under 0.02 eV, or 0.06 after the last that is allowed, and that change is added. A saddle whose first forces reach 0.15 eV/Å (rms) is also tested by a step off it, if any step is left.", "The remaining notes are on the crystal's structure and ground state.", "r²SCAN puts the magnetic metals Cr, Fe and Co too low in energy beside many of their compounds, so one that has been made can seem unstable, most of all where that element is among its competing phases.", "r²SCAN can give a metal moments that are too large, or that the real one lacks, and can choose the wrong order."], "caution": "The crystal's structure or ground state is in some doubt; see the notes after the results.", "values": {"barrier_eV": 0.38, "path_crosses_the_crystal": "along b", "hops_calculated_in_DFT": [{"between": "two like interstitial sites", "atoms_move_by_Å": [2.1, 2.07], "saddle_above_the_lowest_form_eV": 0.38}], "neighbours_of_the_atom_that_moves_farthest": {"at_the_limiting_saddle": "1 Co at 2.50 Å, 4 Si at 2.58 to 2.83 Å and 4 Sc at 2.61 to 2.90 Å", "nearest_other_atom_there": "Si at 3.41 Å", "nearest_Co_there_had_they_not_moved": "2.40 Å"}, "size_correction_in_the_barrier_eV": -0.02, "by_the_learned_potential_alone": {"barrier_eV": 0.24, "energies_along_the_limiting_hop_without_size_correction_eV": [0.0, 0.08, 0.21, 0.25, 0.18, 0.06, 0.0], "limiting_hop_bows_by_Å": 0.0}}, "structure": {"cell": {"a": 9.822, "b": 3.961, "c": 9.418, "beta": 118.83}, "sites": [["Sc", "4i", 0.0009, 0, 0.3284], ["Sc", "4i", 0.1852, 0, 0.103], ["Co", "4i", 0.2728, 0, 0.6256], ["Si", "4i", 0.3543, 0, 0.432], ["Si", "4i", 0.4915, 0, 0.1256]], "relaxed_in": "r²SCAN", "starting_structure": "a calculated one from the Materials Project"}, "ground_state": {"method": "r²SCAN", "program": "dft", "energy_above_hull_meV_per_atom": 2, "magnetic_order": "ferrimagnetic", "kind_of_order_is_decided_in_this_method": false}, "notes_on_the_results": {"notes": ["As the potential relaxes it, without DFT, the interstitial is at (0.76, 0.00, 0.14), with 1 Co at 2.51 Å, 4 Sc at 2.58 to 2.78 Å and 4 Si at 2.61 to 2.77 Å.", "The supercell's net moment is 2.2 μB with the interstitial at rest, and 4.1 at the saddle. Each was started from one pattern of spins, and other states of the spins or orbitals, which weren't searched, could shift the barrier.", "On the potential's interstitial and saddle, r²SCAN found forces of 0.12 eV/Å (rms). Relaxing them in r²SCAN moved atoms by up to 0.09 Å. That took 1 step for the interstitial and 1 step for the saddle.", "Of 13 candidate hops, the potential has a finished band for 11. With no correction for the cell's size, it has the limiting hop's top at 0.25 eV. The lowest hops that this calculation left to the potential are one of 3.13 Å, with its top at 1.34 eV; one in which 2 atoms move together, by 4.27 and 2.17 Å, at 2.51 eV; one in which 2 atoms move together, by 4.32 and 2.07 Å, at 3.52 eV. Those with no finished band include one in which 2 atoms move, by 4.53 and 4.28 Å, whose roughly relaxed middle lies at 2.19 eV.", "Joining hops into one network in all three directions takes 3.74 eV without a size correction, by a calculation that rests partly on structures which only the potential relaxed. As the potential relaxes it, the path of the 3.74 eV hop bows 2.6 Å, so there may be other ways between its ends, which weren't followed.", "In the supercell the potential has 0.25 eV for the saddle that limits its own easiest path, and on the same structures, with no atom moved, a second potential, MACE-MPA-0, has 0.29 eV.", "The remaining notes are on the crystal's structure and ground state.", "The magnetic order is undecided, since the lowest states are too close to rank with confidence.", "In its magnetic order, a distortion shifts atoms by up to 0.01 Å, which is averaged out in the structure that is given."]}, "run_times": {"this_property": ["The learned potential PET-OMat, relaxations and nudged elastic bands for an interstitial's hops, then single points of the smaller cell in MACE-MPA-0 (61 atoms, at least 11 paths, minima and saddles relaxed again with 301 atoms): 30 min on 16 vCPUs (Intel Xeon).", "The learned potential PET-OMat, finite-difference Hessian to precondition DFT's steps, 2 runs (61 atoms): 27 to 28 s each on 4 vCPUs (AMD EPYC).", "r²SCAN single point, 4 runs (61 atoms, 72 k-points, spin-polarised): 4.4 to 11 min each on 16 vCPUs (Intel Xeon), summing to 27 min.", "Together these used 15 vCPU-hours."]}}